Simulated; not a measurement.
{"formula": "CaCoGa3", "space_group": "C2/m", "property": "relaxed structure and formation energy", "method": {"name": "r²SCAN", "program": "dft", "known_error": "On magnetic metals in our tests, it missed measured formation enthalpies by 0.08 eV per atom and volumes by 2% on average. Its competing phases and elements may have used any of our builds. Put on one zero, their energies agreed within 0.13 meV per atom in nine of ten, but about one magnetic run in fifty ended in another state."}, "notes": ["A learned potential took the relaxation's first steps, and DFT finished it. No distortion of lower symmetry was looked for, except any that an order of spins or orbitals brings, so the crystal may be unstable against one.", "The hull is built from a list of measured and predicted phases of these elements, in the same method. Most of those were relaxed by a learned potential and then loosely by DFT, which in a few left the potential's cell as it was.", "In our tests the cohesive energies of 22 transition metals missed by 0.4 eV per atom on average, and a compound carries its elements' errors in proportion.", "The states at the Fermi level are averaged over about 0.1 eV.", "A label such as Ga1 counts that element's sites, in the structure's order.", "The formation energy is relative to fcc Ca, ferromagnetic fcc Co (lower in r²SCAN than its usual form) and α-Ga.", "Our list of phases has no other structure of this formula, so none was compared.", "r²SCAN puts the magnetic metals Cr, Fe and Co too low in energy beside many of their compounds, so one that has been made can seem unstable, most of all where that element is among its competing phases. In our tests, the formation energies of CoSb, Co₂P, Zr₂Co, HfCo₂, FeGe, FeSi and Cr₃Si lay about 0.1 to 0.2 eV per atom above measured ones, but those of Pt's alloys with Cr or Fe (CrPt₃, FePt, FePt₃ and Fe₃Pt) lay about as far below.", "r²SCAN can give a metal moments that are too large, or that the real one lacks, and can choose the wrong order."], "caution": "Some of these results are doubtful; see the notes after them.", "structure": {"cell": {"a": 11.475, "b": 6.109, "c": 5.02, "beta": 93.24}, "sites": [["Ca", "4i", 0.1546, 0, 0.488], ["Co", "4i", 0.3859, 0, 0.8206], ["Ga", "4e", 0.25, 0.25, 0], ["Ga", "4g", 0, 0.1962, 0], ["Ga", "4i", 0.4088, 0, 0.3385]], "relaxed_in": "r²SCAN", "before_relaxation": {"source": "a calculated one from the Alexandria database", "space_group": "C2/m", "cell": {"a": 11.577, "b": 6.145, "c": 5.062, "beta": 93.68}, "sites": [["Ca", "4i", 0.1551, 0, 0.4877], ["Co", "4i", 0.3853, 0, 0.813], ["Ga", "4e", 0.25, 0.25, 0], ["Ga", "4g", 0, 0.1987, 0], ["Ga", "4i", 0.4074, 0, 0.3372]]}}, "values": {"formation_energy_eV_per_atom": -0.357, "energy_above_hull_meV_per_atom": 80, "cohesive_energy_eV_per_atom": 3.42, "band_gap_eV": 0.0, "states_at_fermi_level_per_eV_per_atom": 0.3, "unenhanced_sommerfeld_coefficient_mJ_per_K2_per_mol_of_atoms": 0.7, "density_g_per_cm3": 5.83, "volume_Å3_per_atom": 17.57, "magnetic_order": "ferromagnetic", "kind_of_order_is_decided_in_this_method": false, "net_moment_μB_per_formula_unit": 0.85, "dimensions_of_bonding": 3, "is_polar": false, "nearest_neighbours_Å": {"Co–Ga": 2.39, "Ga–Ga": 2.4, "Ca–Ga": 3.05}, "neighbours": {"Ca": "11 Ga at 3.05 to 3.42 Å, 3 Co (1 at 3.05 and 2 at 3.44 Å) and 3 Ca (1 at 3.56 and 2 at 3.76 Å)", "Co": "7 Ga at 2.39 to 2.60 Å, 3 Ca (1 at 3.05 and 2 at 3.44 Å) and 1 Co at 3.09 Å", "Ga1": "2 Co at 2.39 Å (180° apart), 6 Ga (2 at 2.86, 2 at 2.89 and 2 at 3.05 Å) and 4 Ca (2 at 3.13 and 2 at 3.14 Å)", "Ga2": "5 Ga (1 at 2.40, 2 at 2.76 and 2 at 2.89 Å), 2 Co at 2.42 Å and 4 Ca (2 at 3.18 and 2 at 3.42 Å)", "Ga3": "3 Co (1 at 2.45, 1 at 2.53 and 1 at 2.60 Å), 5 Ga (1 at 2.57, 2 at 2.76 and 2 at 2.86 Å) and 3 Ca (1 at 3.05 and 2 at 3.27 Å)"}, "lowest_mixture_of_other_formulas": [{"formula": "CaGa2", "space_group": "P6_3/mmc", "share_of_atoms": 0.6, "formation_energy_eV_per_atom": -0.601, "structure_is_from": "the Materials Project"}, {"formula": "CoGa", "space_group": "Pm-3m", "share_of_atoms": 0.4, "formation_energy_eV_per_atom": -0.189, "structure_is_from": "the Materials Project"}], "energy_above_that_mixture_meV_per_atom": 80}, "notes_on_the_results": {"notes": ["The magnetic order is undecided, since the lowest states are too close to rank with confidence.", "Its electrons could fill whole bands, but these overlap the next by at least 1.13 eV."]}, "run_times": {"relaxation_and_ground_state": ["The learned potential PET-OMat, first guess at the structure, which DFT may not use (10 atoms): 15 s on 4 vCPUs (AMD EPYC).", "r²SCAN single point, 2 runs (10 atoms): 17 s (192 k-points, light settings) and 19 s (48 k-points, spin-polarised) on 4 vCPUs (Intel Xeon).", "r²SCAN single point, 17 runs (spin-polarised): from 6 s (10 atoms, 252 k-points, light settings) to 75 s (20 atoms, 288 k-points) on 16 vCPUs, summing to 6.3 min.", "r²SCAN relaxation, 2 runs (spin-polarised): 28 s (10 atoms, 243 k-points, 5 steps) and 58 s (20 atoms, 120 k-points, 6 steps) on 16 vCPUs (Intel Xeon).", "r²SCAN single point with band energies (10 atoms, 576 k-points, bands at 350 k-points, spin-polarised): 46 s on 16 vCPUs (Intel Xeon).", "Together these used 2.3 vCPU-hours."]}}